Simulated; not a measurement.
{"formula": "La3Au4Si2", "space_group": "C2/m", "property": "optical response and colour of a metal", "method": {"name": "r²SCAN", "program": "dft", "known_error": "In our tests on 21 metals, its reflectance near 633 nm missed the measured one by 4 percentage points in the median, but by 19 to 28 in copper, TiN and AuAl₂, and in an earlier test by 38 in VN."}, "notes": ["The spectrum is that of independent particles, without local fields or spin–orbit coupling. The free electrons' damping isn't calculated, but taken as 0.1 eV. The transitions between bands are smeared by 0.1 eV, and their lifetimes, which would smooth peaks and dips, are left out.", "A reflectance is a flat surface's at normal incidence, and the colour is that of its mirror reflection in daylight. They and ε are means over polarisations. The film is free-standing and has that mean ε, and the sunlight is AM1.5G. The sphere is far smaller than the wavelength, and a value for a range is a mean over photon energy.", "r²SCAN puts the filled d bands of Au too high, so any transitions from them begin too low, in a true metal by some tenths of an eV. r²SCAN misplaces the f levels of La, so the transitions from or to them are unreliable.", "The lowest plasmon is taken as the first energy at which ε₁ rises through zero with an ε₂ under 2, or under 5 if that zero is sharp. The strongest peak of energy loss can lie far higher. Over 8 eV ε₁ often grazes zero, so the plasmon can be many eV wide, and another zero could have counted. Its energy hasn't been tested against measurement."], "structure": {"cell": {"a": 11.298, "b": 4.454, "c": 8.895, "beta": 107.53}, "sites": [["La", "2a", 0, 0, 0], ["La", "4i", 0.3357, 0, 0.3369], ["Au", "4i", 0.0589, 0, 0.3807], ["Au", "4i", 0.286, 0, 0.9302], ["Si", "4i", 0.3937, 0, 0.7195]], "relaxed_in": "r²SCAN", "starting_structure": "a calculated one from the Alexandria database"}, "values": {"unscreened_plasma_energy_of_free_electrons_eV": 2.86, "least_unscreened_plasma_energy_over_polarisations_eV": 2.03, "polarisation_of_plasmon_and_onset": "in the direction in which the crystal conducts best", "lowest_plasmon_eV": 12.58, "interband_onset_eV": null, "reflectance_percent": {"450 nm": 40, "550 nm": 47, "633 nm": 54, "650 nm": 55}, "permittivity_at_633_nm": {"ε1": -3.1, "ε2": 15}, "interband_ε2": {"0.5 eV": 30, "0.75 eV": 35, "1 eV": 35, "1.25 eV": 31, "1.5 eV": 26, "2 eV": 14, "3 eV": 8.2, "5 eV": 9.6}, "plasmonic_quality_−ε1/ε2_at_633_nm": 0.21, "colour_CIELAB": {"L*": 75, "a*": 2, "b*": 8, "C*": 9}, "sunlight_absorbed_by_an_opaque_piece_percent": 46, "daylight_through_a_10_nm_film_percent": 34, "width_of_hyperbolic_range_eV": 0.0, "absorption_of_a_small_sphere_in_water_um2_per_um3": {"400 to 700 nm": 22, "700 to 1350 nm": 5.3}, "mean_interband_ε2_from_800_to_2500_nm": 32}, "ground_state": {"method": "r²SCAN", "program": "dft", "energy_above_hull_meV_per_atom": 6, "magnetic_order": "none"}, "notes_on_the_results": {"notes": ["The free electrons' plasma energy is 2.86 eV (3.4 at 31° from c, 2.9 along b and 2.0 at 48° from a). The plasmon is given for light polarised in the direction in which the crystal conducts best. That polarisation's ε₁ first rises through zero at 0.71 eV, but with an ε₂ of 37 that is too damped to count as a plasmon. The lowest zero that is sharp, or has little loss, is the plasmon at 12.58 eV.", "Up to 8 eV, the mean ε₂ of the transitions between bands has local peaks of 37 at 0.9 eV and 9.6 at 5.0 eV. For light polarised in the direction in which the crystal conducts best, the ε₂ of the transitions between bands is already over 1 at 0.3 eV, the lowest energy that is looked at, so no onset is given. A clear window, in which it stays under 1 just above the plasmon, is looked for only where the plasmon lies under 5 eV.", "At 633 nm, depending on the polarisation, the reflectance runs from 50 to 57%, a contrast of 7 points.", "The absorption of a small sphere of it in water has no strong, clear peak between 0.5 and 5 eV, but rises to 48 μm² per μm³ by 5 eV. The sphere's plasmon needs ε₁ near −3.5 and a small ε₂.", "From 2.22 eV to 3.06 eV, ε₁ is negative for one polarisation and positive for another, and that is the widest of several such stretches. But to count as hyperbolic it has to be larger in size than ε₂ in both, and no such range is 0.05 eV wide. Within that stretch it comes nearest at 2.63 eV, where ε is −2.1 + 11i along b and 1.2 + 7.0i at 38° from a."]}, "run_times": {"this_property": ["r²SCAN single point with independent-particle optics (9 atoms, 288 k-points, 144-point k-mesh for the optics, 156 bands, k·p interpolation between the k-points): 3.6 min on 4 vCPUs (Intel Xeon)."]}}